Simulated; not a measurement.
{"formula": "Sc6ZnAl3", "space_group": "P2_1/m", "property": "relaxed structure and formation energy", "method": {"name": "r²SCAN", "program": "dft", "known_error": "On alloys and other crystals with few anions or none in our tests, it missed measured formation enthalpies by 0.05 eV per atom and volumes by 1.5% on average. Its competing phases and elements may have used any of our builds. Put on one zero, their energies agreed within 0.13 meV per atom in nine of ten, but about one magnetic run in fifty ended in another state."}, "notes": ["A learned potential took the relaxation's first steps, and DFT finished it. No distortion of lower symmetry was looked for, except any that an order of spins or orbitals brings, so the crystal may be unstable against one.", "The hull is built from a list of measured and predicted phases of these elements, in the same method. Most of those were relaxed by a learned potential and then loosely by DFT, which in a few left the potential's cell as it was.", "In our tests the cohesive energies of 22 transition metals missed by 0.4 eV per atom on average, and a compound carries its elements' errors in proportion.", "The states at the Fermi level are averaged over about 0.1 eV.", "A label such as Sc1 counts that element's sites, in the structure's order.", "The formation energy is relative to hcp Sc (ferromagnetic in r²SCAN, unlike the real metal; the moments lower that metal by about 40 meV per Sc atom), hcp Zn and fcc Al.", "Our list of phases has no other structure of this formula, so none was compared."], "caution": "Some of these results are doubtful; see the notes after them.", "structure": {"cell": {"a": 8.352, "b": 4.831, "c": 10.615, "beta": 109.07}, "sites": [["Sc", "2e", 0.0385, 0.25, 0.4188], ["Sc", "2e", 0.2559, 0.25, 0.0027], ["Sc", "2e", 0.3607, 0.25, 0.3334], ["Sc", "2e", 0.4012, 0.25, 0.6281], ["Sc", "2e", 0.6582, 0.25, 0.1958], ["Sc", "2e", 0.8339, 0.25, 0.833], ["Zn", "2e", 0.5394, 0.25, 0.9027], ["Al", "2e", 0.1106, 0.25, 0.7183], ["Al", "2e", 0.7285, 0.25, 0.5299], ["Al", "2e", 0.9712, 0.25, 0.1256]], "relaxed_in": "r²SCAN", "before_relaxation": {"source": "a calculated one from the Alexandria database", "space_group": "P2_1/m", "cell": {"a": 8.374, "b": 4.836, "c": 10.635, "beta": 109.14}, "sites": [["Sc", "2e", 0.0395, 0.25, 0.4193], ["Sc", "2e", 0.2543, 0.25, 0.004], ["Sc", "2e", 0.3598, 0.25, 0.3336], ["Sc", "2e", 0.4022, 0.25, 0.6285], ["Sc", "2e", 0.659, 0.25, 0.1975], ["Sc", "2e", 0.8338, 0.25, 0.8321], ["Zn", "2e", 0.539, 0.25, 0.9053], ["Al", "2e", 0.1118, 0.25, 0.7184], ["Al", "2e", 0.7282, 0.25, 0.5286], ["Al", "2e", 0.9704, 0.25, 0.1257]]}}, "values": {"formation_energy_eV_per_atom": -0.367, "energy_above_hull_meV_per_atom": 37, "cohesive_energy_eV_per_atom": 4.01, "band_gap_eV": 0.0, "states_at_fermi_level_per_eV_per_atom": 0.76, "unenhanced_sommerfeld_coefficient_mJ_per_K2_per_mol_of_atoms": 1.78, "density_g_per_cm3": 3.41, "volume_Å3_per_atom": 20.24, "magnetic_order": "antiferromagnetic", "kind_of_order_is_decided_in_this_method": false, "net_moment_μB_per_formula_unit": 0.0, "dimensions_of_bonding": 3, "is_polar": false, "nearest_neighbours_Å": {"Sc–Zn": 2.76, "Sc–Al": 2.86}, "neighbours": {"Sc1": "7 Al at 2.88 to 3.18 Å and 5 Sc at 3.11 to 3.28 Å [anticuboctahedron]", "Sc2": "4 Al (1 at 2.86, 1 at 3.06 and 2 at 3.10 Å), 3 Zn (1 at 2.89 and 2 at 2.94 Å) and 7 Sc at 3.21 to 3.43 Å", "Sc3": "4 Al (2 at 3.03, 1 at 3.10 and 1 at 3.28 Å) and 8 Sc at 3.03 to 3.33 Å", "Sc4": "1 Zn at 2.76 Å, 4 Al (1 at 2.89, 2 at 2.94 and 1 at 3.23 Å) and 7 Sc at 3.03 to 3.56 Å [anticuboctahedron]", "Sc5": "3 Zn (2 at 2.92 and 1 at 2.94 Å), 4 Al (1 at 2.94, 2 at 3.04 and 1 at 3.40 Å) and 7 Sc at 3.19 to 3.43 Å", "Sc6": "1 Zn at 2.79 Å, 5 Al (2 at 2.87, 2 at 2.94 and 1 at 3.05 Å) and 6 Sc at 3.12 to 3.56 Å", "Zn": "8 Sc at 2.76 to 2.94 Å", "Al1": "8 Sc at 2.86 to 3.04 Å and 3 Al (2 at 3.13 and 1 at 3.16 Å)", "Al2": "11 Sc at 2.94 to 3.40 Å and 1 Al at 3.16 Å [anticuboctahedron]", "Al3": "9 Sc at 2.87 to 3.28 Å and 2 Al at 3.13 Å"}, "shortest_distances_of_other_pairs_Å": {"Zn–Zn": 3.38, "Zn–Al": 3.48}, "lowest_mixture_of_other_formulas": [{"formula": "Sc2Al", "space_group": "P6_3/mmc", "share_of_atoms": 0.6, "formation_energy_eV_per_atom": -0.376, "structure_is_from": "the Materials Project"}, {"formula": "Sc4Zn3Al", "space_group": "R-3m", "share_of_atoms": 0.2, "formation_energy_eV_per_atom": -0.428, "structure_is_from": "Alexandria"}, {"formula": "Sc4ZnAl3", "space_group": "R-3m", "share_of_atoms": 0.2, "formation_energy_eV_per_atom": -0.463, "structure_is_from": "Alexandria"}], "energy_above_that_mixture_meV_per_atom": 37}, "notes_on_the_results": {"notes": ["The magnetic order is undecided, since the lowest states are too close to rank with confidence. DFT often gives a metal weak moments that the real one lacks, so this one's may not be real."]}, "run_times": {"relaxation_and_ground_state": ["The learned potential PET-MAD, first guess at the structure, which DFT may not use (20 atoms): 11 s on 4 vCPUs (AMD EPYC).", "r²SCAN single point (20 atoms, 24 k-points, spin-polarised): 37 s on 4 vCPUs (Intel Xeon).", "r²SCAN single point, 15 runs: from 10 s (20 atoms, 120 k-points, light settings) to 2.0 min (40 atoms, 60 k-points, spin-polarised, light settings) on 16 vCPUs, summing to 14 min.", "r²SCAN relaxation (20 atoms, 96 k-points, spin-polarised, 6 steps): 2.1 min on 16 vCPUs (Intel Xeon).", "r²SCAN single point with band energies (40 atoms, 120 k-points, bands at 116 k-points, spin-polarised): 2.4 min on 16 vCPUs (AMD EPYC).", "Together these used 5.1 vCPU-hours."]}}